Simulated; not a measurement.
{"material": "amorphous Si₀.₉B₀.₁O₁.₄₂N₀.₃₅ on GaN", "family": "amorphous insulators on GaN and silicon carbide", "design": {"channel": "GaN", "host": "Si", "guest": "B", "share": 0.1, "nitrogen": 0.2}, "what": "one periodic stack of amorphous Si₀.₉B₀.₁O₁.₄₂N₀.₃₅ and GaN(0001), with two interfaces", "formula": "Ga120B5H18N139O76Si44", "method": "Quenched from the melt with the learned potential PET-MAD, and partly relaxed in r²SCAN with the channel's inner planes held. The barriers use this stack's line-up, HSE06 edges for the channel, and dielectric-dependent PBE0 edges for the vibrating glass. The channel is two mirrored halves, whose backs are capped with hydrogen and face each other across a gap.", "check_against_measurements": {"summary": "Barriers for holes were compared with 18 photoemission values from three groups, mostly of simple oxides on GaN. A change of insulator within one group's values was 0.63 eV off, against 1.03 eV for predicting no change, but among the metal oxides alone it was hardly better than predicting no change. Barriers for electrons failed the same check (1.6 eV off, no better than no change), and oxynitrides, the interface's own dipole and the other properties are unchecked.", "properties": {"barrier for holes": {"bar": "missed, with an error in a change of 0.63 eV, where 0.5 was allowed and predicting no change gives 1.03", "least_change_taken_as_resolved": "0.65 eV"}}, "failed": {"barrier for electrons": "an error in a change of 1.63 eV, against a bar of 0.50 and 1.60 for predicting no change"}}, "known_limit": "Against 12 measured cases on GaN and SiC, ten of this method's conduction edges were within about 0.8 eV, as often high as low. MgO's was about 3 eV too low, and that of an oxide of Al and Ti 1.5 eV too high. So a change in the barrier for electrons between insulators was no better than predicting none.", "caveats": ["By our own rule, a cell is partly crystallised if its cations' strongest Bragg peak is over half a perfect crystal's. Glassy ones have 0.15 to 0.4 of it, and some lie between.", "The hybrid's gaps of these glasses can miss those of real films by about 2 eV either way. Silica's is 9.9 eV against a measured 8.9 (Afanas'ev and Stesmans, 2000), and MgO's barriers on GaN are 2.3 eV for holes and 0.1 for electrons, against a measured 1.2 and 2.8 (Supardan and colleagues, 2019)."], "against_photoemission": "This very pair wasn't compared. In the check's SiO₂ on GaN, the barrier for holes is within 0.1 eV of the median of 2 series of measurements (whose values span 1.2 eV). Nitrogen moves the valence edge, and this design may miss by another amount.", "quench_ps": 13.8, "partly_crystallised": false, "strongest_bragg_peak_of_the_cations": 0.247, "barriers_ev": {"electrons": 3.893, "holes": 0.758}, "r2scan_gap_at_one_k_point_ev": 0.541, "largest_force_left_ev_angstrom": 0.128, "structure_from_learned_potential": {"lattice_angstrom": [[9.567, 5.524, 0.0], [-9.567, 5.524, 0.0], [0.0, 0.0, 48.985]], "sites_fractional": [["Ga", 0.9932, 0.4939, 0.5733], ["Ga", 0.1628, 0.8319, 0.5701], ["Ga", 0.9949, 0.9879, 0.5791], ["Ga", 0.1474, 0.3171, 0.5707], ["Ga", 0.3224, 0.6607, 0.5753], ["Ga", 0.3313, 0.1746, 0.5723], ["Ga", 0.4807, 0.4775, 0.5717], ["Ga", 0.6608, 0.828, 0.5671], ["Ga", 0.4951, 0.9981, 0.5701], ["Ga", 0.6623, 0.3184, 0.5745], ["Ga", 0.8255, 0.6606, 0.5723], ["Ga", 0.8256, 0.157, 0.5735], ["N", 0.1606, 0.6607, 0.5594], ["N", 0.3323, 0.006, 0.5588], ["N", 0.1553, 0.1511, 0.5595], ["N", 0.3215, 0.4927, 0.5614], ["N", 0.4918, 0.826, 0.5598], ["N", 0.5045, 0.3295, 0.5587], ["N", 0.6501, 0.6538, 0.5601], ["N", 0.8335, 0.9914, 0.5608], ["N", 0.6631, 0.1586, 0.5579], ["N", 0.8244, 0.4924, 0.561], ["N", 0.9926, 0.8272, 0.5599], ["N", 0.9868, 0.3257, 0.5589], ["Ga", 0.1656, 0.6652, 0.5198], ["Ga", 0.3335, 0.0018, 0.5193], ["Ga", 0.1647, 0.1628, 0.5201], ["Ga", 0.3318, 0.4998, 0.5202], ["Ga", 0.4977, 0.8323, 0.5192], ["Ga", 0.5014, 0.3323, 0.5193], ["Ga", 0.6649, 0.6638, 0.5193], ["Ga", 0.8364, 0.0012, 0.5202], ["Ga", 0.667, 0.1666, 0.5192], ["Ga", 0.832, 0.4983, 0.5206], ["Ga", 0.9991, 0.8341, 0.5202], ["Ga", 0.9977, 0.3326, 0.5196], ["N", 0.0, 0.5, 0.5067], ["N", 0.1667, 0.8333, 0.5067], ["N", 0.0, 0.0, 0.5067], ["N", 0.1667, 0.3333, 0.5067], ["N", 0.3333, 0.6667, 0.5067], ["N", 0.3333, 0.1667, 0.5067], ["N", 0.5, 0.5, 0.5067], ["N", 0.6667, 0.8333, 0.5067], ["N", 0.5, 0.0, 0.5067], ["N", 0.6667, 0.3333, 0.5067], ["N", 0.8333, 0.6667, 0.5067], ["N", 0.8333, 0.1667, 0.5067], ["Ga", 0.0, 0.5, 0.4667], ["Ga", 0.1667, 0.8333, 0.4667], ["Ga", 0.0, 0.0, 0.4667], ["Ga", 0.1667, 0.3333, 0.4667], ["Ga", 0.3333, 0.6667, 0.4667], ["Ga", 0.3333, 0.1667, 0.4667], ["Ga", 0.5, 0.5, 0.4667], ["Ga", 0.6667, 0.8333, 0.4667], ["Ga", 0.5, 0.0, 0.4667], ["Ga", 0.6667, 0.3333, 0.4667], ["Ga", 0.8333, 0.6667, 0.4667], ["Ga", 0.8333, 0.1667, 0.4667], ["N", 0.1667, 0.6667, 0.4537], ["N", 0.3333, 1.0, 0.4537], ["N", 0.1667, 0.1667, 0.4537], ["N", 0.3333, 0.5, 0.4537], ["N", 0.5, 0.8333, 0.4537], ["N", 0.5, 0.3333, 0.4537], ["N", 0.6667, 0.6667, 0.4537], ["N", 0.8333, 1.0, 0.4537], ["N", 0.6667, 0.1667, 0.4537], ["N", 0.8333, 0.5, 0.4537], ["N", 0.0, 0.8333, 0.4537], ["N", 1.0, 0.3333, 0.4537], ["Ga", 0.1667, 0.6667, 0.4137], ["Ga", 0.3333, 1.0, 0.4137], ["Ga", 0.1667, 0.1667, 0.4137], ["Ga", 0.3333, 0.5, 0.4137], ["Ga", 0.5, 0.8333, 0.4137], ["Ga", 0.5, 0.3333, 0.4137], ["Ga", 0.6667, 0.6667, 0.4137], ["Ga", 0.8333, 1.0, 0.4137], ["Ga", 0.6667, 0.1667, 0.4137], ["Ga", 0.8333, 0.5, 0.4137], ["Ga", 0.0, 0.8333, 0.4137], ["Ga", 1.0, 0.3333, 0.4137], ["N", 0.0, 0.5, 0.4006], ["N", 0.1667, 0.8333, 0.4006], ["N", 0.0, 0.0, 0.4006], ["N", 0.1667, 0.3333, 0.4006], ["N", 0.3333, 0.6667, 0.4006], ["N", 0.3333, 0.1667, 0.4006], ["N", 0.5, 0.5, 0.4006], ["N", 0.6667, 0.8333, 0.4006], ["N", 0.5, 0.0, 0.4006], ["N", 0.6667, 0.3333, 0.4006], ["N", 0.8333, 0.6667, 0.4006], ["N", 0.8333, 0.1667, 0.4006], ["Ga", 0.0, 0.5, 0.3607], ["Ga", 0.1667, 0.8333, 0.3607], ["Ga", 0.0, 0.0, 0.3607], ["Ga", 0.1667, 0.3333, 0.3607], ["Ga", 0.3333, 0.6667, 0.3607], ["Ga", 0.3333, 0.1667, 0.3607], ["Ga", 0.5, 0.5, 0.3607], ["Ga", 0.6667, 0.8333, 0.3607], ["Ga", 0.5, 0.0, 0.3607], ["Ga", 0.6667, 0.3333, 0.3607], ["Ga", 0.8333, 0.6667, 0.3607], ["Ga", 0.8333, 0.1667, 0.3607], ["N", 0.1667, 0.6667, 0.3476], ["N", 0.3333, 1.0, 0.3476], ["N", 0.1667, 0.1667, 0.3476], ["N", 0.3333, 0.5, 0.3476], ["N", 0.5, 0.8333, 0.3476], ["N", 0.5, 0.3333, 0.3476], ["N", 0.6667, 0.6667, 0.3476], ["N", 0.8333, 1.0, 0.3476], ["N", 0.6667, 0.1667, 0.3476], ["N", 0.8333, 0.5, 0.3476], ["N", 0.0, 0.8333, 0.3476], ["N", 1.0, 0.3333, 0.3476], ["H", 0.3333, 1.0, 0.3268], ["H", 0.1667, 0.1667, 0.3268], ["H", 0.3333, 0.5, 0.3268], ["H", 0.5, 0.8333, 0.3268], ["H", 0.6667, 0.6667, 0.3268], ["H", 0.6667, 0.1667, 0.3268], ["H", 0.8333, 0.5, 0.3268], ["H", 0.0, 0.8333, 0.3268], ["H", 1.0, 0.3333, 0.3268], ["Ga", 0.0075, 0.5114, 0.002], ["Ga", 0.1757, 0.8391, 0.9932], ["Ga", 0.995, 0.9878, 0.0015], ["Ga", 0.1737, 0.3436, 0.999], ["Ga", 0.343, 0.674, 0.9996], ["Ga", 0.3276, 0.1666, 0.001], ["Ga", 0.5012, 0.504, 0.0017], ["Ga", 0.6708, 0.8407, 0.0059], ["Ga", 0.5014, 0.0022, 0.0004], ["Ga", 0.6749, 0.3515, 0.0026], ["Ga", 0.8319, 0.6734, 0.9977], ["Ga", 0.8471, 0.1824, 0.0015], ["N", 0.1778, 0.6789, 0.0115], ["N", 0.3351, 0.0029, 0.0123], ["N", 0.1585, 0.168, 0.0127], ["N", 0.3381, 0.5051, 0.0143], ["N", 0.5062, 0.841, 0.015], ["N", 0.5, 0.335, 0.0125], ["N", 0.6664, 0.6712, 0.014], ["N", 0.8384, 0.0095, 0.0133], ["N", 0.6723, 0.1765, 0.0103], ["N", 0.8406, 0.5105, 0.0142], ["N", 0.0105, 0.8306, 0.0128], ["N", 0.0089, 0.3442, 0.0145], ["Ga", 0.1691, 0.6704, 0.052], ["Ga", 0.3316, 0.9985, 0.0522], ["Ga", 0.1652, 0.1675, 0.0528], ["Ga", 0.3333, 0.5006, 0.0534], ["Ga", 0.4993, 0.8334, 0.0542], ["Ga", 0.4992, 0.3329, 0.0534], ["Ga", 0.6672, 0.6661, 0.0538], ["Ga", 0.8355, 0.0022, 0.054], ["Ga", 0.6669, 0.1672, 0.0528], ["Ga", 0.8352, 0.5022, 0.0537], ["Ga", 0.0026, 0.832, 0.0524], ["Ga", 0.0024, 0.3355, 0.0536], ["N", 0.0, 0.5, 0.0661], ["N", 0.1667, 0.8333, 0.0661], ["N", 0.0, 0.0, 0.0661], ["N", 0.1667, 0.3333, 0.0661], ["N", 0.3333, 0.6667, 0.0661], ["N", 0.3333, 0.1667, 0.0661], ["N", 0.5, 0.5, 0.0661], ["N", 0.6667, 0.8333, 0.0661], ["N", 0.5, 0.0, 0.0661], ["N", 0.6667, 0.3333, 0.0661], ["N", 0.8333, 0.6667, 0.0661], ["N", 0.8333, 0.1667, 0.0661], ["Ga", 0.0, 0.5, 0.106], ["Ga", 0.1667, 0.8333, 0.106], ["Ga", 0.0, 0.0, 0.106], ["Ga", 0.1667, 0.3333, 0.106], ["Ga", 0.3333, 0.6667, 0.106], ["Ga", 0.3333, 0.1667, 0.106], ["Ga", 0.5, 0.5, 0.106], ["Ga", 0.6667, 0.8333, 0.106], ["Ga", 0.5, 0.0, 0.106], ["Ga", 0.6667, 0.3333, 0.106], ["Ga", 0.8333, 0.6667, 0.106], ["Ga", 0.8333, 0.1667, 0.106], ["N", 0.1667, 0.6667, 0.1191], ["N", 0.3333, 1.0, 0.1191], ["N", 0.1667, 0.1667, 0.1191], ["N", 0.3333, 0.5, 0.1191], ["N", 0.5, 0.8333, 0.1191], ["N", 0.5, 0.3333, 0.1191], ["N", 0.6667, 0.6667, 0.1191], ["N", 0.8333, 1.0, 0.1191], ["N", 0.6667, 0.1667, 0.1191], ["N", 0.8333, 0.5, 0.1191], ["N", 0.0, 0.8333, 0.1191], ["N", 1.0, 0.3333, 0.1191], ["Ga", 0.1667, 0.6667, 0.1591], ["Ga", 0.3333, 1.0, 0.1591], ["Ga", 0.1667, 0.1667, 0.1591], ["Ga", 0.3333, 0.5, 0.1591], ["Ga", 0.5, 0.8333, 0.1591], ["Ga", 0.5, 0.3333, 0.1591], ["Ga", 0.6667, 0.6667, 0.1591], ["Ga", 0.8333, 1.0, 0.1591], ["Ga", 0.6667, 0.1667, 0.1591], ["Ga", 0.8333, 0.5, 0.1591], ["Ga", 0.0, 0.8333, 0.1591], ["Ga", 1.0, 0.3333, 0.1591], ["N", 0.0, 0.5, 0.1721], ["N", 0.1667, 0.8333, 0.1721], ["N", 0.0, 0.0, 0.1721], ["N", 0.1667, 0.3333, 0.1721], ["N", 0.3333, 0.6667, 0.1721], ["N", 0.3333, 0.1667, 0.1721], ["N", 0.5, 0.5, 0.1721], ["N", 0.6667, 0.8333, 0.1721], ["N", 0.5, 0.0, 0.1721], ["N", 0.6667, 0.3333, 0.1721], ["N", 0.8333, 0.6667, 0.1721], ["N", 0.8333, 0.1667, 0.1721], ["Ga", 0.0, 0.5, 0.2121], ["Ga", 0.1667, 0.8333, 0.2121], ["Ga", 0.0, 0.0, 0.2121], ["Ga", 0.1667, 0.3333, 0.2121], ["Ga", 0.3333, 0.6667, 0.2121], ["Ga", 0.3333, 0.1667, 0.2121], ["Ga", 0.5, 0.5, 0.2121], ["Ga", 0.6667, 0.8333, 0.2121], ["Ga", 0.5, 0.0, 0.2121], ["Ga", 0.6667, 0.3333, 0.2121], ["Ga", 0.8333, 0.6667, 0.2121], ["Ga", 0.8333, 0.1667, 0.2121], ["N", 0.1667, 0.6667, 0.2251], ["N", 0.3333, 1.0, 0.2251], ["N", 0.1667, 0.1667, 0.2251], ["N", 0.3333, 0.5, 0.2251], ["N", 0.5, 0.8333, 0.2251], ["N", 0.5, 0.3333, 0.2251], ["N", 0.6667, 0.6667, 0.2251], ["N", 0.8333, 1.0, 0.2251], ["N", 0.6667, 0.1667, 0.2251], ["N", 0.8333, 0.5, 0.2251], ["N", 0.0, 0.8333, 0.2251], ["N", 1.0, 0.3333, 0.2251], ["H", 0.3333, 1.0, 0.246], ["H", 0.1667, 0.1667, 0.246], ["H", 0.3333, 0.5, 0.246], ["H", 0.5, 0.8333, 0.246], ["H", 0.6667, 0.6667, 0.246], ["H", 0.6667, 0.1667, 0.246], ["H", 0.8333, 0.5, 0.246], ["H", 0.0, 0.8333, 0.246], ["H", 1.0, 0.3333, 0.246], ["O", 0.5777, 0.3, 0.7429], ["Si", 0.5133, 0.2822, 0.7733], ["Si", 0.3241, 0.7399, 0.8262], ["Si", 0.5353, 0.4123, 0.855], ["N", 0.5413, 0.152, 0.8349], ["O", 0.1745, 0.2911, 0.9043], ["O", 0.2442, 0.7996, 0.9082], ["O", 0.6859, 0.1439, 0.9406], ["Si", 0.973, 0.1025, 0.7891], ["Si", 0.358, 0.6059, 0.6379], ["O", 0.9804, 0.4697, 0.6099], ["O", 0.9197, 0.231, 0.9633], ["N", 0.9668, 0.6082, 0.7767], ["O", 0.025, 0.681, 0.6428], ["O", 0.1699, 0.8706, 0.773], ["Si", 0.2313, 0.2884, 0.6231], ["N", 0.4045, 0.1128, 0.7823], ["O", 0.5651, 0.6689, 0.6855], ["N", 0.1924, 0.4111, 0.962], ["O", 0.1411, 0.7123, 0.6898], ["N", 0.9248, 0.1721, 0.7135], ["O", 0.2435, 0.008, 0.8187], ["O", 0.7322, 0.4289, 0.6999], ["O", 0.3221, 0.6427, 0.6684], ["Si", 0.8433, 0.8307, 0.812], ["O", 0.2365, 0.4252, 0.7571], ["Si", 0.0416, 0.3997, 0.9507], ["N", 0.9921, 0.2942, 0.8649], ["O", 0.8657, 0.8319, 0.9732], ["B", 0.1478, 0.8016, 0.9264], ["O", 0.243, 0.7183, 0.8553], ["N", 0.5171, 0.868, 0.9235], ["Si", 0.5298, 0.7599, 0.7061], ["O", 0.8214, 0.3013, 0.8241], ["Si", 0.8549, 0.0388, 0.6937], ["O", 0.2305, 0.3639, 0.8085], ["Si", 0.5191, 0.2622, 0.9074], ["N", 0.4319, 0.113, 0.9286], ["O", 0.4118, 0.9005, 0.8152], ["O", 0.9038, 0.9205, 0.9219], ["O", 0.7568, 0.9646, 0.9552], ["O", 0.3003, 0.8718, 0.6523], ["O", 0.8033, 0.4339, 0.6491], ["O", 0.4186, 0.3571, 0.7725], ["O", 0.6439, 0.3505, 0.7947], ["O", 0.794, 0.6769, 0.608], ["Si", 0.64, 0.1164, 0.6228], ["Si", 0.27, 0.5628, 0.7388], ["O", 0.6193, 0.15, 0.7043], ["O", 0.3581, 0.3047, 0.6024], ["O", 0.0232, 0.7742, 0.9144], ["Si", 0.7943, 0.8446, 0.9451], ["O", 0.5481, 0.2457, 0.6686], ["O", 0.4517, 0.9381, 0.8723], ["O", 0.94, 0.1976, 0.7689], ["N", 0.1906, 0.869, 0.9537], ["B", 0.85, 0.7914, 0.6241], ["O", 0.6275, 0.2463, 0.6095], ["Si", 0.5851, 0.0897, 0.8635], ["O", 0.483, 0.9762, 0.6096], ["O", 0.525, 0.6608, 0.6339], ["O", 0.4422, 0.6944, 0.8309], ["N", 0.6055, 0.1798, 0.8931], ["Si", 0.8555, 0.1927, 0.7417], ["Si", 0.6748, 0.4063, 0.6681], ["O", 0.6063, 0.4036, 0.9273], ["Si", 0.6184, 0.5326, 0.9449], ["Si", 0.2672, 0.3127, 0.8368], ["Si", 0.0441, 0.0094, 0.6481], ["Si", 0.3275, 0.4001, 0.8923], ["B", 0.4591, 0.8306, 0.9509], ["O", 0.2089, 0.8659, 0.6055], ["O", 0.6087, 0.4992, 0.6592], ["O", 0.1742, 0.0447, 0.9175], ["B", 0.8791, 0.6374, 0.7874], ["O", 0.2737, 0.1483, 0.9657], ["O", 0.2981, 0.4272, 0.8608], ["N", 0.1467, 0.136, 0.78], ["N", 0.3909, 0.5505, 0.9138], ["O", 0.9935, 0.8851, 0.8262], ["O", 0.1691, 0.1528, 0.8462], ["Si", 0.6961, 0.3113, 0.7226], ["O", 0.5814, 0.77, 0.8791], ["O", 0.6852, 0.0679, 0.7471], ["O", 0.8312, 0.3279, 0.7383], ["N", 0.695, 0.9159, 0.7048], ["O", 0.0014, 0.9446, 0.8746], ["N", 0.3981, 0.6916, 0.9624], ["Si", 0.3491, 0.5308, 0.9486], ["Si", 0.1381, 0.8006, 0.6631], ["Si", 0.26, 0.324, 0.7779], ["O", 0.2144, 0.9376, 0.866], ["O", 0.2019, 0.6688, 0.8039], ["O", 0.7188, 0.8166, 0.8311], ["Si", 0.2693, 0.043, 0.9427], ["O", 0.4648, 0.4828, 0.9621], ["O", 0.5821, 0.5748, 0.8535], ["Si", 0.6806, 0.3095, 0.8243], ["O", 0.0951, 0.2552, 0.6055], ["O", 0.7956, 0.6737, 0.7991], ["N", 0.6532, 0.697, 0.9323], ["O", 0.9347, 0.1364, 0.8191], ["Si", 0.4117, 0.0459, 0.8139], ["O", 0.1764, 0.5086, 0.7113], ["O", 0.1856, 0.16, 0.6442], ["O", 0.7859, 0.77, 0.65], ["O", 0.872, 0.9334, 0.7861], ["O", 0.422, 0.3307, 0.8309], ["O", 0.7219, 0.0805, 0.8549], ["O", 0.4366, 0.6457, 0.7301], ["O", 0.2238, 0.6668, 0.7531], ["N", 0.9643, 0.9307, 0.6177], ["Si", 0.169, 0.5822, 0.6836], ["Si", 0.2216, 0.0281, 0.7847], ["Si", 0.3263, 0.8478, 0.6208], ["N", 0.6382, 0.0857, 0.6563], ["Si", 0.6149, 0.0045, 0.7177], ["O", 0.2864, 0.4382, 0.6375], ["Si", 0.9649, 0.5134, 0.6399], ["O", 0.0504, 0.4752, 0.6626], ["O", 0.8972, 0.1409, 0.9125], ["O", 0.4626, 0.8674, 0.7119], ["Si", 0.2822, 0.8459, 0.8761], ["Si", 0.5343, 0.7266, 0.9103], ["O", 0.0916, 0.9163, 0.6669], ["N", 0.4478, 0.3379, 0.886], ["Si", 0.1416, 0.7051, 0.7762], ["O", 0.0272, 0.4022, 0.9183], ["B", 0.5949, 0.1532, 0.6729], ["Si", 0.1142, 0.9852, 0.8489], ["Si", 0.8747, 0.2063, 0.8418], ["Si", 0.5466, 0.0528, 0.9215], ["Si", 0.8141, 0.1159, 0.9401], ["Si", 0.022, 0.2822, 0.8966], ["O", 0.9962, 0.5014, 0.9649], ["O", 0.9371, 0.0297, 0.6684], ["O", 0.7176, 0.5409, 0.9701], ["O", 0.4708, 0.9427, 0.9651], ["Si", 0.0283, 0.9208, 0.9054], ["N", 0.3187, 0.6912, 0.6137], ["O", 0.6797, 0.4124, 0.8484], ["Si", 0.5777, 0.7153, 0.848], ["Si", 0.6271, 0.6521, 0.6568], ["O", 0.7598, 0.098, 0.6077]]}, "structure_after_r2scan": {"lattice_angstrom": [[9.567, 5.524, 0.0], [-9.567, 5.524, 0.0], [0.0, 0.0, 48.985]], "sites_fractional": [["Ga", 0.9958, 0.4962, 0.5739], ["Ga", 0.1655, 0.8331, 0.5703], ["Ga", 0.9982, 0.9894, 0.5791], ["Ga", 0.1514, 0.3214, 0.5712], ["Ga", 0.3258, 0.6631, 0.5755], ["Ga", 0.3347, 0.1765, 0.5721], ["Ga", 0.4828, 0.478, 0.5725], ["Ga", 0.6627, 0.829, 0.568], ["Ga", 0.498, 0.0002, 0.5701], ["Ga", 0.6653, 0.3206, 0.5743], ["Ga", 0.828, 0.6631, 0.5727], ["Ga", 0.8276, 0.1579, 0.5732], ["N", 0.1631, 0.662, 0.5596], ["N", 0.3347, 0.0075, 0.5587], ["N", 0.1584, 0.1546, 0.56], ["N", 0.3248, 0.4952, 0.5612], ["N", 0.4944, 0.8283, 0.5598], ["N", 0.5068, 0.3308, 0.5584], ["N", 0.6521, 0.6548, 0.5604], ["N", 0.8358, 0.9923, 0.5608], ["N", 0.6653, 0.1601, 0.5577], ["N", 0.8273, 0.495, 0.5611], ["N", 0.9957, 0.8291, 0.5599], ["N", 0.9893, 0.3277, 0.5592], ["Ga", 0.1659, 0.6653, 0.5201], ["Ga", 0.3338, 0.0021, 0.5194], ["Ga", 0.1648, 0.1632, 0.5203], ["Ga", 0.3323, 0.5002, 0.5204], ["Ga", 0.4982, 0.8324, 0.5195], ["Ga", 0.5017, 0.3327, 0.5193], ["Ga", 0.6647, 0.6638, 0.5197], ["Ga", 0.8363, 0.0009, 0.5203], ["Ga", 0.6671, 0.1667, 0.5191], ["Ga", 0.8324, 0.4988, 0.5208], ["Ga", 0.9995, 0.8342, 0.5204], ["Ga", 0.998, 0.3329, 0.5199], ["N", 0.0, 0.5, 0.5067], ["N", 0.1667, 0.8333, 0.5067], ["N", 0.0, 0.0, 0.5067], ["N", 0.1667, 0.3333, 0.5067], ["N", 0.3333, 0.6667, 0.5067], ["N", 0.3333, 0.1667, 0.5067], ["N", 0.5, 0.5, 0.5067], ["N", 0.6667, 0.8333, 0.5067], ["N", 0.5, 0.0, 0.5067], ["N", 0.6667, 0.3333, 0.5067], ["N", 0.8333, 0.6667, 0.5067], ["N", 0.8333, 0.1667, 0.5067], ["Ga", 0.0, 0.5, 0.4667], ["Ga", 0.1667, 0.8333, 0.4667], ["Ga", 0.0, 0.0, 0.4667], ["Ga", 0.1667, 0.3333, 0.4667], ["Ga", 0.3333, 0.6667, 0.4667], ["Ga", 0.3333, 0.1667, 0.4667], ["Ga", 0.5, 0.5, 0.4667], ["Ga", 0.6667, 0.8333, 0.4667], ["Ga", 0.5, 0.0, 0.4667], ["Ga", 0.6667, 0.3333, 0.4667], ["Ga", 0.8333, 0.6667, 0.4667], ["Ga", 0.8333, 0.1667, 0.4667], ["N", 0.1667, 0.6667, 0.4537], ["N", 0.3333, 1.0, 0.4537], ["N", 0.1667, 0.1667, 0.4537], ["N", 0.3333, 0.5, 0.4537], ["N", 0.5, 0.8333, 0.4537], ["N", 0.5, 0.3333, 0.4537], ["N", 0.6667, 0.6667, 0.4537], ["N", 0.8333, 1.0, 0.4537], ["N", 0.6667, 0.1667, 0.4537], ["N", 0.8333, 0.5, 0.4537], ["N", 0.0, 0.8333, 0.4537], ["N", 1.0, 0.3333, 0.4537], ["Ga", 0.1667, 0.6667, 0.4137], ["Ga", 0.3333, 1.0, 0.4137], ["Ga", 0.1667, 0.1667, 0.4137], ["Ga", 0.3333, 0.5, 0.4137], ["Ga", 0.5, 0.8333, 0.4137], ["Ga", 0.5, 0.3333, 0.4137], ["Ga", 0.6667, 0.6667, 0.4137], ["Ga", 0.8333, 1.0, 0.4137], ["Ga", 0.6667, 0.1667, 0.4137], ["Ga", 0.8333, 0.5, 0.4137], ["Ga", 0.0, 0.8333, 0.4137], ["Ga", 1.0, 0.3333, 0.4137], ["N", 0.0, 0.5, 0.4006], ["N", 0.1667, 0.8333, 0.4006], ["N", 0.0, 0.0, 0.4006], ["N", 0.1667, 0.3333, 0.4006], ["N", 0.3333, 0.6667, 0.4006], ["N", 0.3333, 0.1667, 0.4006], ["N", 0.5, 0.5, 0.4006], ["N", 0.6667, 0.8333, 0.4006], ["N", 0.5, 0.0, 0.4006], ["N", 0.6667, 0.3333, 0.4006], ["N", 0.8333, 0.6667, 0.4006], ["N", 0.8333, 0.1667, 0.4006], ["Ga", 0.0, 0.5, 0.3607], ["Ga", 0.1667, 0.8333, 0.3607], ["Ga", 0.0, 0.0, 0.3607], ["Ga", 0.1667, 0.3333, 0.3607], ["Ga", 0.3333, 0.6667, 0.3607], ["Ga", 0.3333, 0.1667, 0.3607], ["Ga", 0.5, 0.5, 0.3607], ["Ga", 0.6667, 0.8333, 0.3607], ["Ga", 0.5, 0.0, 0.3607], ["Ga", 0.6667, 0.3333, 0.3607], ["Ga", 0.8333, 0.6667, 0.3607], ["Ga", 0.8333, 0.1667, 0.3607], ["N", 0.1667, 0.6667, 0.3476], ["N", 0.3333, 1.0, 0.3476], ["N", 0.1667, 0.1667, 0.3476], ["N", 0.3333, 0.5, 0.3476], ["N", 0.5, 0.8333, 0.3476], ["N", 0.5, 0.3333, 0.3476], ["N", 0.6667, 0.6667, 0.3476], ["N", 0.8333, 1.0, 0.3476], ["N", 0.6667, 0.1667, 0.3476], ["N", 0.8333, 0.5, 0.3476], ["N", 0.0, 0.8333, 0.3476], ["N", 1.0, 0.3333, 0.3476], ["H", 0.3333, 1.0, 0.3268], ["H", 0.1667, 0.1667, 0.3268], ["H", 0.3333, 0.5, 0.3268], ["H", 0.5, 0.8333, 0.3268], ["H", 0.6667, 0.6667, 0.3268], ["H", 0.6667, 0.1667, 0.3268], ["H", 0.8333, 0.5, 0.3268], ["H", 0.0, 0.8333, 0.3268], ["H", 1.0, 0.3333, 0.3268], ["Ga", 0.0065, 0.5097, 0.0017], ["Ga", 0.1754, 0.8379, 0.9932], ["Ga", 0.9955, 0.9869, 0.001], ["Ga", 0.1727, 0.3424, 0.999], ["Ga", 0.3422, 0.6727, 0.9995], ["Ga", 0.3285, 0.1657, 0.0007], ["Ga", 0.5001, 0.5024, 0.0016], ["Ga", 0.6703, 0.841, 0.0045], ["Ga", 0.501, 0.0013, 0.0001], ["Ga", 0.6753, 0.3564, 0.0006], ["Ga", 0.832, 0.6724, 0.9977], ["Ga", 0.8457, 0.1813, 0.0013], ["N", 0.1768, 0.677, 0.0115], ["N", 0.3349, 0.0018, 0.0123], ["N", 0.1593, 0.1671, 0.0124], ["N", 0.3374, 0.504, 0.0143], ["N", 0.5061, 0.8399, 0.0149], ["N", 0.4996, 0.3344, 0.0127], ["N", 0.6663, 0.6717, 0.0135], ["N", 0.8386, 0.0084, 0.013], ["N", 0.6719, 0.1781, 0.0099], ["N", 0.8414, 0.5108, 0.0142], ["N", 0.0102, 0.8308, 0.013], ["N", 0.008, 0.3426, 0.0145], ["Ga", 0.1688, 0.6702, 0.0518], ["Ga", 0.3315, 0.9984, 0.052], ["Ga", 0.1651, 0.1673, 0.0525], ["Ga", 0.3332, 0.5005, 0.0533], ["Ga", 0.4996, 0.8334, 0.0539], ["Ga", 0.4993, 0.3327, 0.0531], ["Ga", 0.6671, 0.6665, 0.0534], ["Ga", 0.8353, 0.0018, 0.0536], ["Ga", 0.6666, 0.168, 0.0522], ["Ga", 0.835, 0.502, 0.0534], ["Ga", 0.0025, 0.832, 0.0523], ["Ga", 0.0023, 0.3354, 0.0535], ["N", 0.0, 0.5, 0.0661], ["N", 0.1667, 0.8333, 0.0661], ["N", 0.0, 0.0, 0.0661], ["N", 0.1667, 0.3333, 0.0661], ["N", 0.3333, 0.6667, 0.0661], ["N", 0.3333, 0.1667, 0.0661], ["N", 0.5, 0.5, 0.0661], ["N", 0.6667, 0.8333, 0.0661], ["N", 0.5, 0.0, 0.0661], ["N", 0.6667, 0.3333, 0.0661], ["N", 0.8333, 0.6667, 0.0661], ["N", 0.8333, 0.1667, 0.0661], ["Ga", 0.0, 0.5, 0.106], ["Ga", 0.1667, 0.8333, 0.106], ["Ga", 0.0, 0.0, 0.106], ["Ga", 0.1667, 0.3333, 0.106], ["Ga", 0.3333, 0.6667, 0.106], ["Ga", 0.3333, 0.1667, 0.106], ["Ga", 0.5, 0.5, 0.106], ["Ga", 0.6667, 0.8333, 0.106], ["Ga", 0.5, 0.0, 0.106], ["Ga", 0.6667, 0.3333, 0.106], ["Ga", 0.8333, 0.6667, 0.106], ["Ga", 0.8333, 0.1667, 0.106], ["N", 0.1667, 0.6667, 0.1191], ["N", 0.3333, 1.0, 0.1191], ["N", 0.1667, 0.1667, 0.1191], ["N", 0.3333, 0.5, 0.1191], ["N", 0.5, 0.8333, 0.1191], ["N", 0.5, 0.3333, 0.1191], ["N", 0.6667, 0.6667, 0.1191], ["N", 0.8333, 1.0, 0.1191], ["N", 0.6667, 0.1667, 0.1191], ["N", 0.8333, 0.5, 0.1191], ["N", 0.0, 0.8333, 0.1191], ["N", 1.0, 0.3333, 0.1191], ["Ga", 0.1667, 0.6667, 0.1591], ["Ga", 0.3333, 1.0, 0.1591], ["Ga", 0.1667, 0.1667, 0.1591], ["Ga", 0.3333, 0.5, 0.1591], ["Ga", 0.5, 0.8333, 0.1591], ["Ga", 0.5, 0.3333, 0.1591], ["Ga", 0.6667, 0.6667, 0.1591], ["Ga", 0.8333, 1.0, 0.1591], ["Ga", 0.6667, 0.1667, 0.1591], ["Ga", 0.8333, 0.5, 0.1591], ["Ga", 0.0, 0.8333, 0.1591], ["Ga", 1.0, 0.3333, 0.1591], ["N", 0.0, 0.5, 0.1721], ["N", 0.1667, 0.8333, 0.1721], ["N", 0.0, 0.0, 0.1721], ["N", 0.1667, 0.3333, 0.1721], ["N", 0.3333, 0.6667, 0.1721], ["N", 0.3333, 0.1667, 0.1721], ["N", 0.5, 0.5, 0.1721], ["N", 0.6667, 0.8333, 0.1721], ["N", 0.5, 0.0, 0.1721], ["N", 0.6667, 0.3333, 0.1721], ["N", 0.8333, 0.6667, 0.1721], ["N", 0.8333, 0.1667, 0.1721], ["Ga", 0.0, 0.5, 0.2121], ["Ga", 0.1667, 0.8333, 0.2121], ["Ga", 0.0, 0.0, 0.2121], ["Ga", 0.1667, 0.3333, 0.2121], ["Ga", 0.3333, 0.6667, 0.2121], ["Ga", 0.3333, 0.1667, 0.2121], ["Ga", 0.5, 0.5, 0.2121], ["Ga", 0.6667, 0.8333, 0.2121], ["Ga", 0.5, 0.0, 0.2121], ["Ga", 0.6667, 0.3333, 0.2121], ["Ga", 0.8333, 0.6667, 0.2121], ["Ga", 0.8333, 0.1667, 0.2121], ["N", 0.1667, 0.6667, 0.2251], ["N", 0.3333, 1.0, 0.2251], ["N", 0.1667, 0.1667, 0.2251], ["N", 0.3333, 0.5, 0.2251], ["N", 0.5, 0.8333, 0.2251], ["N", 0.5, 0.3333, 0.2251], ["N", 0.6667, 0.6667, 0.2251], ["N", 0.8333, 1.0, 0.2251], ["N", 0.6667, 0.1667, 0.2251], ["N", 0.8333, 0.5, 0.2251], ["N", 0.0, 0.8333, 0.2251], ["N", 1.0, 0.3333, 0.2251], ["H", 0.3333, 1.0, 0.246], ["H", 0.1667, 0.1667, 0.246], ["H", 0.3333, 0.5, 0.246], ["H", 0.5, 0.8333, 0.246], ["H", 0.6667, 0.6667, 0.246], ["H", 0.6667, 0.1667, 0.246], ["H", 0.8333, 0.5, 0.246], ["H", 0.0, 0.8333, 0.246], ["H", 1.0, 0.3333, 0.246], ["O", 0.58, 0.2964, 0.7433], ["Si", 0.5158, 0.279, 0.7738], ["Si", 0.3256, 0.7357, 0.8267], ["Si", 0.5368, 0.409, 0.855], ["N", 0.5431, 0.149, 0.8351], ["O", 0.1744, 0.2861, 0.9044], ["O", 0.2411, 0.793, 0.9085], ["O", 0.6808, 0.1313, 0.9401], ["Si", 0.9758, 0.1013, 0.7892], ["Si", 0.3726, 0.6183, 0.6388], ["O", 0.9874, 0.4795, 0.6105], ["O", 0.9145, 0.2245, 0.9633], ["N", 0.9705, 0.6044, 0.7759], ["O", 0.0355, 0.6903, 0.6435], ["O", 0.1719, 0.868, 0.7736], ["Si", 0.2444, 0.3017, 0.6237], ["N", 0.4064, 0.1099, 0.7827], ["O", 0.5769, 0.6733, 0.6867], ["N", 0.1877, 0.4053, 0.9619], ["O", 0.1533, 0.7224, 0.6904], ["N", 0.9349, 0.1825, 0.7136], ["O", 0.2454, 0.0062, 0.8192], ["O", 0.7352, 0.4372, 0.7012], ["O", 0.3364, 0.6559, 0.6689], ["Si", 0.8465, 0.829, 0.8115], ["O", 0.2456, 0.4283, 0.7572], ["Si", 0.0362, 0.3923, 0.9506], ["N", 0.9928, 0.2888, 0.865], ["O", 0.8702, 0.824, 0.9718], ["B", 0.1445, 0.7947, 0.9266], ["O", 0.2473, 0.7142, 0.8561], ["N", 0.5151, 0.8603, 0.9236], ["Si", 0.5431, 0.7674, 0.7071], ["O", 0.8223, 0.2965, 0.8245], ["Si", 0.8692, 0.0475, 0.6945], ["O", 0.2335, 0.3625, 0.8085], ["Si", 0.5173, 0.2549, 0.9069], ["N", 0.4256, 0.1007, 0.9267], ["O", 0.4119, 0.8972, 0.8162], ["O", 0.8907, 0.9048, 0.9192], ["O", 0.7588, 0.9563, 0.9553], ["O", 0.3101, 0.8805, 0.6523], ["O", 0.816, 0.4417, 0.651], ["O", 0.4224, 0.355, 0.7727], ["O", 0.6474, 0.3475, 0.7949], ["O", 0.8015, 0.6874, 0.6082], ["Si", 0.6462, 0.1218, 0.6228], ["Si", 0.2814, 0.5684, 0.7396], ["O", 0.6314, 0.1588, 0.704], ["O", 0.3671, 0.3157, 0.6018], ["O", 0.0206, 0.7678, 0.9144], ["Si", 0.7931, 0.8345, 0.9444], ["O", 0.5598, 0.2551, 0.6683], ["O", 0.4548, 0.9365, 0.8739], ["O", 0.9474, 0.2002, 0.769], ["N", 0.1871, 0.8637, 0.9539], ["B", 0.8602, 0.8006, 0.6248], ["O", 0.6372, 0.2536, 0.6093], ["Si", 0.5878, 0.087, 0.8634], ["O", 0.4889, 0.9833, 0.6094], ["O", 0.5406, 0.6772, 0.6349], ["O", 0.4455, 0.6921, 0.831], ["N", 0.6095, 0.1791, 0.8928], ["Si", 0.8642, 0.2, 0.742], ["Si", 0.6851, 0.4162, 0.669], ["O", 0.5986, 0.3908, 0.9284], ["Si", 0.6112, 0.521, 0.9454], ["Si", 0.2683, 0.3094, 0.8368], ["Si", 0.0566, 0.0197, 0.6483], ["Si", 0.3267, 0.3946, 0.8922], ["B", 0.4568, 0.8252, 0.951], ["O", 0.2162, 0.8696, 0.6053], ["O", 0.6215, 0.509, 0.6585], ["O", 0.1649, 0.0372, 0.9184], ["B", 0.8846, 0.6358, 0.787], ["O", 0.2793, 0.1461, 0.9653], ["O", 0.2988, 0.4239, 0.8609], ["N", 0.1497, 0.1348, 0.78], ["N", 0.3886, 0.5449, 0.9138], ["O", 0.9972, 0.8841, 0.8254], ["O", 0.1704, 0.1499, 0.8463], ["Si", 0.7026, 0.3173, 0.7233], ["O", 0.5841, 0.7648, 0.8794], ["O", 0.6948, 0.0738, 0.7467], ["O", 0.8388, 0.3345, 0.7386], ["N", 0.7067, 0.9242, 0.7041], ["O", 0.0042, 0.9377, 0.8738], ["N", 0.3942, 0.6855, 0.9623], ["Si", 0.3445, 0.5249, 0.9483], ["Si", 0.1493, 0.8096, 0.6638], ["Si", 0.2642, 0.3234, 0.778], ["O", 0.219, 0.9351, 0.8662], ["O", 0.2034, 0.6653, 0.8044], ["O", 0.7214, 0.8122, 0.8308], ["Si", 0.2672, 0.0366, 0.9424], ["O", 0.4585, 0.4754, 0.9623], ["O", 0.5832, 0.571, 0.8534], ["Si", 0.6827, 0.3064, 0.8246], ["O", 0.1088, 0.274, 0.6066], ["O", 0.801, 0.6733, 0.7983], ["N", 0.6492, 0.6857, 0.9329], ["O", 0.935, 0.1324, 0.8191], ["Si", 0.4135, 0.0431, 0.8143], ["O", 0.1909, 0.5175, 0.7115], ["O", 0.1987, 0.1695, 0.6436], ["O", 0.7994, 0.779, 0.6509], ["O", 0.8731, 0.9324, 0.7856], ["O", 0.4232, 0.3273, 0.831], ["O", 0.7223, 0.0739, 0.8548], ["O", 0.4487, 0.6534, 0.7309], ["O", 0.2333, 0.6706, 0.7538], ["N", 0.9738, 0.9398, 0.618], ["Si", 0.1836, 0.5935, 0.6843], ["Si", 0.2234, 0.0258, 0.785], ["Si", 0.334, 0.8533, 0.621], ["N", 0.6454, 0.0925, 0.6561], ["Si", 0.6263, 0.0126, 0.7172], ["O", 0.3064, 0.4507, 0.6385], ["Si", 0.9762, 0.5227, 0.6409], ["O", 0.067, 0.4878, 0.6628], ["O", 0.8979, 0.1344, 0.913], ["O", 0.4747, 0.8746, 0.7119], ["Si", 0.284, 0.8419, 0.8766], ["Si", 0.5328, 0.7197, 0.9104], ["O", 0.1048, 0.927, 0.6669], ["N", 0.4483, 0.3338, 0.8859], ["Si", 0.1446, 0.7028, 0.7766], ["O", 0.024, 0.3954, 0.9183], ["B", 0.6066, 0.1627, 0.6729], ["Si", 0.119, 0.9823, 0.8483], ["Si", 0.8756, 0.2011, 0.842], ["Si", 0.5442, 0.0449, 0.9198], ["Si", 0.8111, 0.107, 0.9401], ["Si", 0.0214, 0.2761, 0.8966], ["O", 0.9901, 0.4937, 0.9647], ["O", 0.952, 0.0417, 0.6687], ["O", 0.7076, 0.5257, 0.9714], ["O", 0.4667, 0.9354, 0.9656], ["Si", 0.0241, 0.9127, 0.9048], ["N", 0.3281, 0.6972, 0.614], ["O", 0.6813, 0.4094, 0.8485], ["Si", 0.5809, 0.7123, 0.848], ["Si", 0.6398, 0.6624, 0.6577], ["O", 0.7636, 0.1003, 0.6073]]}, "definitions": "The barrier for holes is the channel's valence edge less the insulator's, and that for electrons is the insulator's conduction edge less the channel's. By our own rule, the glass's valence edge passes over one filled level for every 20 anions, which in oxides usually puts it 0.2 to 0.7 eV under the highest, and with nitrogen can put it further. Its conduction edge passes over up to as many empty levels that are spread over fewer than ten atoms.", "run_times": ["r²SCAN and HSE06 on the channel's crystal (4 atoms): 11 s on 16 vCPUs (Intel Xeon).", "melt, quench and vibrations of the glass with PET-MAD, 6 runs (119 atoms): 2,211 to 2,917 s each on 4 vCPUs (AMD EPYC).", "r²SCAN relaxation of the glass in the DFT code, 6 runs (119 atoms): 170 to 788 s each on 16 vCPUs (Intel Xeon).", "levels of the glass in the DFT code, once with HSE06 and twice with dielectric-dependent PBE0, 6 runs (119 atoms): 222 to 330 s each on 16 vCPUs (AMD EPYC, Intel Xeon).", "melt and quench of the insulator on the channel with PET-MAD, 10 runs (312 atoms): 1,081 to 2,598 s each on 16 vCPUs (AMD EPYC, Intel Xeon).", "r²SCAN relaxation of the stack in the DFT code, 10 runs (402 atoms): 479 to 1,534 s each on 16 vCPUs (AMD EPYC, Intel Xeon)."]}